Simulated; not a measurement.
{"formula": "Zn5Ga2", "space_group": "Ibam", "property": "relaxed structure and formation energy", "method": {"name": "r²SCAN", "program": "dft", "known_error": "On alloys and other crystals with few anions or none in our tests, it missed measured formation enthalpies by 0.05 eV per atom and volumes by 1.5% on average. Its competing phases and elements may have used any of our builds. Put on one zero, their energies agreed within 0.13 meV per atom in nine of ten, but about one magnetic run in fifty ended in another state."}, "notes": ["A learned potential took the relaxation's first steps, and DFT finished it. No distortion of lower symmetry was looked for, except any that an order of spins or orbitals brings, so the crystal may be unstable against one.", "The hull is built from a list of measured and predicted phases of these elements, in the same method. Most of those were relaxed by a learned potential and then loosely by DFT, which in a few left the potential's cell as it was.", "The states at the Fermi level are averaged over about 0.1 eV.", "A label such as Zn1 counts that element's sites, in the structure's order.", "The formation energy is relative to hcp Zn and α-Ga."], "values": {"formation_energy_eV_per_atom": 0.08, "energy_above_hull_meV_per_atom": 80, "cohesive_energy_eV_per_atom": 1.78, "band_gap_eV": 0.0, "states_at_fermi_level_per_eV_per_atom": 0.27, "unenhanced_sommerfeld_coefficient_mJ_per_K2_per_mol_of_atoms": 0.64, "density_g_per_cm3": 6.95, "volume_Å3_per_atom": 15.92, "magnetic_order": "none", "dimensions_of_bonding": 3, "is_polar": false, "nearest_neighbours_Å": {"Zn–Zn": 2.52, "Zn–Ga": 2.74}, "neighbours": {"Zn1": "6 Zn (2 at 2.52 and 4 at 2.66 Å) and 4 Ga at 2.76 Å", "Zn2": "8 Zn (6 at 2.52 to 2.66 and 2 at 3.22 Å) and 2 Ga at 2.88 Å", "Zn3": "6 Zn (2 at 2.61 and 4 at 2.66 Å) and 4 Ga (2 at 2.74, 1 at 2.77 and 1 at 2.85 Å)", "Ga": "8 Zn at 2.74 to 2.88 Å and 5 Ga (1 at 2.78, 2 at 3.19 and 2 at 3.21 Å)"}, "lowest_mixture_of_other_formulas": [{"formula": "Zn", "share_of_atoms": 0.714}, {"formula": "Ga", "share_of_atoms": 0.286}], "energy_above_that_mixture_meV_per_atom": 80}, "structure": {"cell": {"a": 6.443, "b": 13.706, "c": 5.048}, "sites": [["Zn", "4a", 0, 0, 0.25], ["Zn", "8g", 0, 0.2527, 0.25], ["Zn", "8j", 0.2617, 0.3708, 0], ["Ga", "8j", 0.1512, 0.5724, 0]], "relaxed_in": "r²SCAN", "before_relaxation": {"source": "a guess, made by putting other elements into another crystal's structure, and relaxing or resizing it with learned potentials", "space_group": "Ibam", "cell": {"a": 6.444, "b": 12.607, "c": 5.424}, "sites": [["Zn", "4a", 0, 0, 0.25], ["Zn", "8g", 0, 0.2308, 0.25], ["Zn", "8j", 0.2253, 0.3795, 0], ["Ga", "8j", 0.181, 0.5975, 0]]}}, "notes_on_the_results": {"notes": ["Another structure of this formula, one from Alexandria in space group I4/mmm, lies 17 meV per atom below the crystal. That structure has a formation energy of 0.063 eV per atom and 15.2 Å³ per atom, and is listed with 7 atoms in its primitive cell. On its own mesh of k-points, that structure's gap is zero in r²SCAN.", "No lower state came from starting with parallel or opposed spins."]}, "run_times": {"relaxation_and_ground_state": ["The learned potential PET-MAD, first guess at the structure, which DFT may not use (14 atoms): 18 s on 4 vCPUs (AMD EPYC).", "r²SCAN single point, 8 runs (14 atoms): from 17 s (160 k-points, light settings) to 81 s (147 k-points, spin-polarised, light settings) on 4 vCPUs (Intel Xeon), summing to 5.1 min.", "r²SCAN single point, 4 runs: from 13 s to 26 s (both of those: 28 atoms, 80 k-points, spin-polarised, light settings) on 16 vCPUs (Intel Xeon), summing to 73 s.", "r²SCAN relaxation, 3 runs (14 atoms): from 20 s (160 k-points, 7 steps) to 39 s (200 k-points, 18 steps) on 16 vCPUs (Intel Xeon), summing to 95 s.", "r²SCAN single point with band energies (14 atoms, 240 k-points, bands at 171 k-points): 27 s on 16 vCPUs (Intel Xeon).", "Together these used 74 vCPU-minutes."]}}